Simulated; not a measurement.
{"formula": "Cu3VTe4", "space_group": "P-43m", "property": "large polarons", "method": {"name": "r²SCAN+rVV10, by Fröhlich's model and Feynman's solution of it, from the band masses, the Born charges and the vibrations at Γ, with the response to a field in r²SCAN", "program": "dft", "known_error": "In our tests on six simple semiconductors and halides, the electrons' coupling lay within 20% of the value that follows from measurements in five (listed by Devreese, arXiv:cond-mat/0004497) and was half of it in CuCl (whose measured phonon we took from memory), and holes, edges of d or f bands and compounds of Pb, Bi or Po weren't tested."}, "notes": ["Spin–orbit coupling is left out. Where the edge is made of the p, d or f levels of Te, it can change a mass severalfold, and the other values change with the mass.", "Masses are in electron masses, at the polar phonons' energy from each band edge, and α is the Fröhlich coupling. The model leaves out short-range forces, which can trap a carrier whatever its α.", "The remaining notes are on the crystal's structure and ground state.", "r²SCAN+rVV10 puts Cu's and Ag's filled d levels too high, so such a compound's gap is typically 0.6 to 1.1 eV too narrow, and can close."], "caution": "Some of these results are doubtful; see the notes after them.", "structure": {"cell": {"a": 5.846}, "sites": [["Cu", "3c", 0, 0.5, 0.5], ["V", "1b", 0.5, 0.5, 0.5], ["Te", "4e", 0.2467, 0.2467, 0.2467]], "relaxed_in": "r²SCAN+rVV10", "starting_structure": "a calculated one from the Materials Project"}, "values": {"electron_frohlich_coupling": null, "electron_polaron_binding_meV": null, "electron_polaron_mass_m_e": null, "hole_frohlich_coupling": 0.138, "hole_polaron_binding_meV": 1.9, "hole_polaron_mass_m_e": 0.53, "mean_longitudinal_polar_phonon_meV": 14}, "ground_state": {"method": "r²SCAN+rVV10", "program": "dft", "energy_above_hull_meV_per_atom": 0, "magnetic_order": "none"}, "notes_on_the_results": {"notes": ["ε∞ is 10.69 and ε₀ is 11.5, and 1/ε∞ − 1/ε₀, as a mean over directions, is 0.00626. The longitudinal polar modes that screen most lie at about 13 meV.", "Electrons, at X: the conductivity mass is 1.9, and α uses ⟨√m⟩² = 2.0. Summed over the polar modes, α is 0.28, and with a mean phonon of 14 meV the length √(ħ/2mω) is 11.8 Å. The polaron is bound by 3.9 meV, and its mass is 2.0. None of these numbers for the electrons counts as a value, since in r²SCAN+rVV10 another valley, or a flat stretch of the band, lies within 0.05 eV of their edge, and the model leaves that out.", "Holes, at R: the conductivity mass is 0.52, and α uses ⟨√m⟩² = 0.48, over 3 bands. Summed over the polar modes, α is 0.14, and with a mean phonon of 14 meV the length √(ħ/2mω) is 24.1 Å. The polaron is bound by 1.9 meV, and its mass is 0.53. By direction and band, the masses run from about 0.29 to 1.6 or more, so one mass stands for them only roughly.", "With so narrow a calculated gap, ε∞ and a light band's mass can be far off, and the polarons' values with them."]}, "run_times": {"this_property": ["r²SCAN+rVV10 finite-difference Γ-point phonons with their ground state (8 atoms, 108 k-points): 60 s on 16 vCPUs (AMD EPYC).", "r²SCAN DFPT permittivity and Born charges with their ground state (8 atoms, 108 k-points, 384-point k-mesh for the field's response in a reduced basis): 8.1 min on 4 vCPUs (Intel Xeon).", "r²SCAN+rVV10 single point with band energies, 5 runs (8 atoms, 108 k-points): from 12 s (bands at 4 k-points) to 47 s (bands at 20 k-points) on 4 vCPUs (Intel Xeon), summing to 2.5 min.", "Together these used 58 vCPU-minutes."]}}